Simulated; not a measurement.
{"formula": "Sr2RhIr3As4", "space_group": "P-4m2", "property": "magnetic ground state among collinear orders", "method": {"name": "r²SCAN", "program": "dft", "known_error": "On metals with no moment on V to Ni or in an f shell in our tests, it told rightly whether a magnet has a net moment or is an antiferromagnet in 4 of 7, gave moments to 7 of 18 that have no magnetic order, and made weak magnets' moments several times too large. Its competing phases and elements may have used any of our builds. Put on one zero, their energies agreed within 0.13 meV per atom in nine of ten, but about one magnetic run in fifty ended in another state."}, "notes": ["The moments are spins alone, and a site's is that within a sphere whose radius is about 0.4 of its atom's shortest bond.", "A label such as Ir1 counts that element's sites, in the structure's order.", "The values with spin–orbit coupling rest on a further run, with no atom moved and the spins started along c. All the others leave it out.", "The polarisation is averaged over about 0.1 eV."], "caution": "Some of these results are doubtful; see the notes after them.", "values": {"magnetic_order": "ferromagnetic", "kind_of_order_is_decided_in_this_method": false, "net_moment_μB_per_formula_unit": 0.35, "magnetisation_T": 0.022, "site_moments_μB": {"Rh": 0.22, "Ir1": 0.13}, "spin_polarisation_at_fermi_level_percent": 22, "with_spin_orbit": {"sizes_of_spin_moments_μB": {"Rh": 0.2}, "net_spin_moment_μB_per_formula_unit": 0.34}, "without_it_on_the_same_k_points": {"sizes_of_spin_moments_μB": {"Rh": 0.23}, "net_spin_moment_μB_per_formula_unit": 0.39}, "list_of_orders": [{"order": "parallel spins", "energy_meV_per_magnetic_atom": 0}, {"order": "spins opposed in none of the Rh–Rh pairs at 4.35 Å and all at 9.93 Å", "energy_meV_per_magnetic_atom": 0.5}, {"order": "spins opposed in all of the Rh–Rh pairs at 4.35 Å and all at 9.93 Å", "energy_meV_per_magnetic_atom": 0.6}, {"order": "spins opposed in all of the Rh–Rh pairs at 4.35 Å and none at 9.93 Å", "energy_meV_per_magnetic_atom": 2.2}]}, "structure": {"cell": {"a": 4.357, "c": 9.911}, "sites": [["Sr", "2g", 0, 0.5, 0.257], ["Rh", "1a", 0, 0, 0], ["Ir", "1b", 0.5, 0.5, 0], ["Ir", "2g", 0, 0.5, 0.6159], ["As", "1c", 0.5, 0.5, 0.5], ["As", "1d", 0, 0, 0.5], ["As", "2g", 0, 0.5, 0.867]], "relaxed_in": "r²SCAN", "starting_structure": "a calculated one from the Alexandria database"}, "ground_state": {"method": "r²SCAN", "program": "dft", "energy_above_hull_meV_per_atom": 43}, "notes_on_the_results": {"notes": ["By their coarse meshes of k-points, the list's energies can be several meV off.", "The magnetic order is undecided, since the lowest states are too close to rank with confidence. One of them has opposed spins and no net moment, and the values are for another. DFT often gives a metal weak moments that the real one lacks, so this one's may not be real.", "This is the lowest state found from seven collinear starts. The list's distances and energies, per magnetic atom, are from rougher runs with fewer k-points, on the structure relaxed from parallel spins. With the two compared states relaxed and with the full k-points, the best other state lies 0.6 meV per magnetic atom higher. The list leaves out the state without moments, which lies at +3.9. The atoms that count as magnetic here are all of the Rh and 1/3 of the Ir."]}}